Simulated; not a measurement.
{"formula": "NdP5", "space_group": "P2_1/m", "property": "phonon spectrum", "method": {"name": "harmonic phonons by finite displacements in r²SCAN", "program": "Our DFT code for the forces and phonopy 4.13 for the interpolation, with our own scripts for the force constants and sums", "known_error": "In our tests of r²SCAN on insulators without moments, the highest optical frequency at Γ, without any longitudinal shift, was typically 1.3% from the measured one (91 crystals) and the entropy at 298 K 1.2% (62), with nine in ten within about 6 and 4%, but one soft polar mode was 30% too low."}, "notes": ["The force constants are from frozen waves at 8 distinct wavevectors, on a superlattice that is at least 10 Å across.", "The sums over the modes are given whether or not the crystal survives to each temperature, and leave out anharmonicity and thermal expansion.", "The sums also lack the part of the 4f electrons that are held in the core.", "An instability between the calculated wavevectors could be missed, as could a weak one to a uniform strain.", "The Debye temperature is that of a Debye spectrum with the same mean frequency, and can lie far from the usual one, which rests on the sound waves.", "The dispersion's lines are in the reciprocal axes of the conventional cell, and run from Γ up to the wave that doubles the primitive cell. A point with * is interpolated, which is least sure for the lowest branches, and can make a real mode imaginary. Without the LO–TO splitting, its longitudinal modes may be too low at ζ = 0, and any interpolated point is less sure.", "Wavevectors q are in the reciprocal axes of the conventional cell.", "Our tests of these vibrations against measurement had no crystal with a partly filled 4f shell in the core.", "The remaining notes are on the crystal's structure and ground state.", "Nd is calculated as trivalent, with its 4f electrons held in the core, so their moment and levels are left out. Its PAW file is pslibrary's, regenerated with an added f projector that was set by agreement with VASP."], "caution": "Some of these results are doubtful; see the notes after them.", "structure": {"cell": {"a": 5.06, "b": 9.58, "c": 5.471, "beta": 102.19}, "sites": [["Nd", "2e", 0.0084, 0.25, 0.3491], ["P", "2e", 0.2924, 0.25, 0.9011], ["P", "4f", 0.2946, 0.5303, 0.4014], ["P", "4f", 0.3858, 0.5901, 0.0481]], "relaxed_in": "r²SCAN", "starting_structure": "a calculated one from the Materials Project"}, "values": {"has_imaginary_modes": false, "highest_frequency_cm-1": 501, "optical_frequencies_at_gamma_cm-1": [79, 93, 104, 122, 126, 127, 137, 139, 148, 179, 199, 208, 217, 221, 229, 252, 255, 268, 274, 291, 304, 396, 414, 424, 433, 439, 446, 459, 465, 469, 470, 475, 501], "frequencies_at_zone_boundary_cm-1": {"q = (0, 1/2, 0)": [48, 48, 57, 57, 93, 93, 122, 122, 129, 129, 165, 165, 175, 175, 216, 216, 236, 236, 244, 244, 269, 269, 298, 298, 408, 408, 428, 428, 443, 443, 462, 462, 469, 469, 486, 486], "q = (1/2, 0, 0)": [56, 60, 85, 87, 94, 96, 110, 113, 113, 136, 143, 161, 168, 195, 198, 208, 214, 225, 252, 262, 270, 280, 285, 314, 391, 414, 427, 428, 441, 448, 459, 466, 470, 477, 479, 499], "q = (0, 0, 1/2)": [65, 79, 84, 89, 105, 113, 122, 124, 125, 125, 150, 162, 179, 180, 192, 214, 234, 240, 245, 246, 281, 283, 286, 296, 397, 412, 419, 439, 444, 446, 462, 465, 470, 472, 478, 489], "q = (1/2, 1/2, 0)": [65, 65, 88, 88, 95, 95, 105, 105, 143, 143, 161, 161, 170, 170, 197, 197, 229, 229, 249, 249, 268, 268, 304, 304, 404, 404, 428, 428, 444, 444, 462, 462, 474, 474, 486, 486], "q = (1/2, 0, 1/2)": [66, 68, 79, 82, 88, 91, 108, 118, 138, 149, 151, 157, 181, 191, 193, 222, 225, 240, 252, 254, 262, 283, 284, 293, 397, 411, 422, 443, 443, 443, 461, 466, 471, 472, 478, 484], "q = (1/2, 1/2, 1/2)": [69, 69, 79, 79, 97, 97, 114, 114, 151, 151, 159, 159, 180, 180, 202, 202, 232, 232, 252, 252, 272, 272, 289, 289, 406, 406, 432, 432, 443, 443, 466, 466, 471, 471, 477, 477], "q = (0, 1/2, 1/2)": [73, 73, 92, 92, 113, 113, 121, 121, 131, 131, 154, 154, 185, 185, 201, 201, 234, 234, 248, 248, 272, 272, 294, 294, 406, 406, 430, 430, 445, 445, 466, 466, 469, 469, 479, 479]}, "dispersion_cm-1": {"(ζ, 0, 0)": {"ζ = 0": [0, 0, 0, 79, 93, 104, 122, 126, 127, 137, 139, 148, 179, 199, 208, 217, 221, 229, 252, 255, 268, 274, 291, 304, 396, 414, 424, 433, 439, 446, 459, 465, 469, 470, 475, 501], "ζ = 1/4*": [47, 49, 73, 80, 84, 93, 110, 120, 127, 138, 142, 155, 168, 199, 203, 216, 220, 221, 254, 259, 267, 278, 288, 309, 394, 414, 425, 432, 440, 447, 458, 465, 469, 475, 476, 500], "ζ = 1/2": [56, 60, 85, 87, 94, 96, 110, 113, 113, 136, 143, 161, 168, 195, 198, 208, 214, 225, 252, 262, 270, 280, 285, 314, 391, 414, 427, 428, 441, 448, 459, 466, 470, 477, 479, 499]}, "(0, ζ, 0)": {"ζ = 0": [0, 0, 0, 79, 93, 104, 122, 126, 127, 137, 139, 148, 179, 199, 208, 217, 221, 229, 252, 255, 268, 274, 291, 304, 396, 414, 424, 433, 439, 446, 459, 465, 469, 470, 475, 501], "ζ = 1/4*": [24, 30, 54, 70, 79, 115, 116, 120, 127, 135, 144, 161, 177, 190, 213, 215, 226, 235, 248, 251, 269, 271, 293, 302, 400, 413, 425, 432, 440, 445, 460, 464, 469, 470, 478, 496], "ζ = 1/2": [48, 48, 57, 57, 93, 93, 122, 122, 129, 129, 165, 165, 175, 175, 216, 216, 236, 236, 244, 244, 269, 269, 298, 298, 408, 408, 428, 428, 443, 443, 462, 462, 469, 469, 486, 486]}, "(0, 0, ζ)": {"ζ = 0": [0, 0, 0, 79, 93, 104, 122, 126, 127, 137, 139, 148, 179, 199, 208, 217, 221, 229, 252, 255, 268, 274, 291, 304, 396, 414, 424, 433, 439, 446, 459, 465, 469, 470, 475, 501], "ζ = 1/4*": [47, 47, 72, 85, 100, 106, 117, 124, 125, 132, 144, 151, 178, 196, 199, 218, 228, 233, 248, 254, 269, 281, 286, 299, 396, 413, 421, 437, 442, 446, 460, 465, 467, 473, 475, 496], "ζ = 1/2": [65, 79, 84, 89, 105, 113, 122, 124, 125, 125, 150, 162, 179, 180, 192, 214, 234, 240, 245, 246, 281, 283, 286, 296, 397, 412, 419, 439, 444, 446, 462, 465, 470, 472, 478, 489]}}, "density_of_states": {"bin_width_cm-1": 40, "percent_of_modes": [0, 8, 13, 10, 9, 9, 11, 6, 0, 2, 10, 19, 3]}, "mean_frequency_cm-1": 265, "mean_frequency_by_element_cm-1": {"Nd": 110, "P": 297}, "debye_temperature_of_the_mean_frequency_K": 509, "widest_gap_cm-1": 77, "branch_groups": [{"branches": 24, "range_cm-1": [0, 314], "kinetic_energy_percent": {"P": 75, "Nd": 25}}, {"branches": 6, "range_cm-1": [391, 448], "kinetic_energy_percent": {"P": 100}}, {"branches": 6, "range_cm-1": [458, 501], "kinetic_energy_percent": {"P": 100}}], "zero_point_energy_meV_per_atom": 49.4, "vibrational_free_energy_meV_per_atom": {"50 K": 49, "100 K": 47, "200 K": 34, "298 K": 12, "600 K": -95, "1000 K": -294}, "vibrational_entropy_J_per_K_mol_atoms": {"50 K": 2.2, "100 K": 7.4, "200 K": 17.5, "298 K": 25.4, "600 K": 41.3, "1000 K": 53.7}, "isochoric_heat_capacity_J_per_K_mol_atoms": {"50 K": 4.6, "100 K": 10.8, "200 K": 18.1, "298 K": 21.2, "600 K": 23.9, "1000 K": 24.6}, "isochoric_specific_heat_at_298_K_J_per_g_K": 0.426, "mean_on_site_force_constant_N_per_m": {"Nd": 125, "P": 195}, "rms_displacement_along_one_axis_at_298_K_Å": {"Nd": 0.084, "P": 0.09}, "rms_displacement_along_one_axis_at_0_K_Å": {"Nd": 0.036, "P": 0.05}, "rms_displacement_by_axis_at_298_K_Å": {"Nd": {"a": 0.095, "b": 0.079, "c": 0.077}, "P": {"a": 0.094, "b": 0.085, "c": 0.088}}}, "ground_state": {"method": "r²SCAN", "program": "our DFT code", "energy_above_hull_meV_per_atom": 0, "magnetic_order_without_4f_moments": "none"}, "notes_on_the_results": {"notes": ["With so small a gap the electrons are smeared by 0.15 eV, as a metal's are, which can put some of them across it.", "The band gap in r²SCAN is too small for Born charges, so the LO–TO splitting is left out near Γ, and the top of each band of modes may be too low. So may the highest frequency, and any gap between the bands may be too wide or not be real.", "The zone's boundary is listed only where a wave doubles the cell. The softest mode there has 54% of its kinetic energy on Nd and 46% on P.", "The remaining notes are on the crystal's structure and ground state.", "In r²SCAN, a gap as narrow as this crystal's is often half the real one, or less."]}, "run_times": {"this_property": ["Our DFT code, r²SCAN single point, 87 runs: from 14 s (12 atoms, 320 k-points) to 71 s (24 atoms, 160 k-points) on 16 vCPUs (AMD EPYC), summing to 68 min.", "phonopy, phonon spectrum and thermal properties from given force constants (12 atoms): 1 s on 4 vCPUs (Intel Xeon).", "phonopy, phonon density of states from given force constants (12 atoms): 1 s on 4 vCPUs (Intel Xeon).", "phonopy, phonon dispersion from given force constants (12 atoms): 1 s on 4 vCPUs (Intel Xeon).", "Together these used 18 vCPU-hours."]}}